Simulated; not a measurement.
{"formula": "BaTi4O6", "space_group": "Pmm2", "property": "band gap and magnetic moments under pressure", "method": {"name": "r²SCAN+U (U = 1.4 eV on Ti), from cells of slightly less and more volume with the shape and atoms relaxed, at 0 K", "program": "dft", "known_error": "In our tests of r²SCAN on nine mostly stiff crystals without moments, the gap's dE/d ln V was on average 1.0 eV from the measured one and its dE/dP 7 meV per GPa, though a soft crystal's error per GPa can be many times that, and those tests say nothing of a magnet's slopes."}, "notes": ["The remaining notes are on the crystal's structure and ground state.", "r²SCAN+U can choose the wrong magnetic order, or give one to a crystal that really has none.", "A U can give moments to a compound with one d electron that really has none, as it does the metal SrVO₃, and VO₂, whose ions really pair.", "With a U, an order of the d orbitals can distort a crystal far more than it really does."], "caution": "The crystal's structure or ground state is in some doubt; see the notes after the results.", "structure": {"cell": {"a": 4.059, "b": 8.228, "c": 4.019}, "sites": [["Ba", "1a", 0, 0, 0], ["Ti", "1b", 0, 0.5, 0.4968], ["Ti", "1d", 0.5, 0.5, 0.9975], ["Ti", "2h", 0.5, 0.2378, 0.498], ["O", "1b", 0, 0.5, 0.9982], ["O", "1c", 0.5, 0, 0.5068], ["O", "2g", 0, 0.2497, 0.5025], ["O", "2h", 0.5, 0.2496, 0.0051]], "relaxed_in": "r²SCAN+U (U = 1.4 eV on Ti)", "starting_structure": "a calculated one from the Alexandria database"}, "values": {"gap_slope_with_pressure_meV_per_GPa": -11.9, "gap_slope_with_log_volume_eV": 2.08, "least_direct_gap_slope_with_log_volume_eV": 1.47, "log_moment_slope_with_log_volume": 1.77, "hydrostatic_bulk_modulus_GPa": 174}, "ground_state": {"method": "r²SCAN+U", "program": "dft", "energy_above_hull_meV_per_atom": 62, "band_gap_eV": 0.15, "magnetic_order": "antiferromagnetic"}, "notes_on_the_results": {"notes": ["With 1% less and more volume (steps of 0.01 in ln V), and the shape and atoms relaxed, in the same magnetic order, the pressure changes by +1.78 and −1.70 GPa, which is a bulk modulus of 174 GPa. Each 1% of volume changes a by 0.31%, b by 0.38% and c by 0.31%.", "The r²SCAN+U gap changes by −21 meV when squeezed and by +20 meV when stretched, so dE/d ln V is 2.08 eV and dE/dP is −11.9 meV per GPa.", "The least direct gap changes by −15 meV when squeezed and by +14 meV when stretched, so its dE/d ln V is 1.47 eV and its dE/dP is −8.5 meV per GPa.", "The integral of the spin density's size, which is 0.27 μB per atom, changes by −1.77% when squeezed and by +1.78% when stretched, so d ln m/d ln V is 1.77.", "The remaining notes are on the crystal's structure and ground state.", "The crystal's structure is within 0.1 Å of space group P4/mmm.", "The crystal's relaxation began in space group P4/mmm with 11 atoms in the primitive cell, and didn't keep that symmetry.", "The lowest calculated mixture of competing phases rests on the fitted energy of Ti, with which that metal's compounds are usually off by 0.1 eV for each of its atoms, and seldom by over 0.3. Alloys and other metal-rich compounds of Ti are left out in r²SCAN+U, and one of them might lower the mixture.", "Against the structure on which the magnetic orders were first compared, the lowest one's relaxation strains the crystal by up to 1.2%."]}, "run_times": {"this_property": ["r²SCAN+U relaxation in a fixed cell, 6 runs (22 atoms, 168 k-points, spin-polarised): from 25 s (2 steps) to 60 s (6 steps) on 16 vCPUs (AMD EPYC), summing to 4.3 min.", "r²SCAN+U single point with band energies, 3 runs (22 atoms, 168 k-points, spin-polarised): from 52 s (bands at 94 k-points) to 72 s (bands at 110 k-points) on 16 vCPUs (AMD EPYC), summing to 3.1 min.", "Together these used 2.0 vCPU-hours."]}}